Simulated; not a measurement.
{"formula": "SnS2", "space_group": "P-3m1", "property": "the electronic and static permittivities, Born charges and optical vibrations at Γ", "method": {"name": "the dielectric response, starting from the crystal as relaxed in PBEsol", "program": "our DFT code", "run_in": "PBEsol", "as_run": ["Our DFT code calculated the response to a field and the vibrations at Γ by perturbation theory in PBEsol, for the relaxed crystal. The k-mesh may be coarse for the vibrations. It wasn't refined further, since a small error in their forces would change the static permittivity by under 4%."], "by_quantity": ["birefringence: PBEsol, of the electrons alone, at long wavelengths; in size", "refractive index: PBEsol, of the electrons alone, at long wavelengths"], "in_general": "Perturbation theory gives the electronic permittivity and, except in most magnets, the Born charges. Where it can't take the ground state's functional, another stands in. Harmonic vibrations give the ions' part. Against measurements, r²SCAN's electronic permittivity was typically 5% off (HSE06's 2%), at worst 31% high or 66% low, and the top frequency 3%. Across 120 crystals, r²SCAN's static permittivity was typically 4% off below 20, and 21% above. Our DFT code gives the electrons' response and force constants. A repeat uses VASP. Our own scripts take slopes where runs give only forces or Berry phases, impose symmetry and sum rules, find the modes, and apply Gonze and Lee's formulas."}, "caution": "Some of these results are doubtful; see the notes after them.", "structure": {"cell": {"a": 3.651, "c": 6.071}, "sites": [["Sn", "1a", 0, 0, 0], ["S", "2d", "1/3", "2/3", 0.2428]], "relaxed_in": "PBEsol", "starting_structure": "a measured one from the Crystallography Open Database"}, "values": {"electronic_permittivity": 7.45, "static_permittivity": 14.1, "refractive_index": 2.73, "birefringence": 0.543, "lowest_optical_vibration_at_Γ_in_cm⁻¹": 200, "highest_vibration_at_Γ_without_the_longitudinal_shift_in_cm⁻¹": 339, "highest_vibration_at_Γ_with_the_longitudinal_shift_in_cm⁻¹": 351}, "notes_on_the_results": {"notes": ["Our DFT code calculated the response to a field and the vibrations at Γ by perturbation theory in PBEsol, for the relaxed crystal. The k-mesh may be coarse for the vibrations. It wasn't refined further, since a small error in their forces would change the static permittivity by under 4%.", "Electronic permittivity ε∞, with the ions held: 8.40 in the plane of a and b and 5.55 along c, with a mean of 7.45. Well below the gap and above the vibrations, the mean gives a refractive index of 2.730, and the birefringence is 0.543, with the lower index for a field along c.", "Born charges in e, as means over directions: Sn +3.81 (principal values +1.65, +4.89 and +4.89), S −1.91 (principal values −2.44, −2.44 and −0.83).", "Static permittivity, with the ions free and the cell held: 18.1 in the plane of a and b and 5.95 along c, with a mean of 14.1. Of the 6.60 that the ions add to the mean, 6.47 comes from the vibration at 204 cm⁻¹ (kinetic energy 65% S and 35% Sn). The polar vibrations' mean frequency, weighted by what each adds and taken over inverse squares, is 205 cm⁻¹.", "Optical vibrations at Γ, without the longitudinal shift, in cm⁻¹: 200 (×2), 204* (×2), 304, 339*. Those marked * are infrared-active. The lowest one's kinetic energy is 100% S, and the highest one's 65% S and 35% Sn. With the field that a long polar wave brings, the highest frequency in any direction is 351 cm⁻¹."]}, "run_times": {"this_calculation": ["Our DFT code, PBEsol DFPT Γ-point phonons, permittivity and Born charges with their ground state (3 atoms, 243 k-points, 400-point k-mesh for the field's response in a reduced basis): 31 s on 4 vCPUs (Intel Xeon)."]}}